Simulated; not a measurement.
{"formula": "WTe2Cl6", "space_group": "P2_1/c", "property": "relaxed structure and formation energy", "method": {"name": "r²SCAN+U+rVV10 (U = 3 eV on W)", "program": "dft", "known_error": "On oxides and halides with a U in our tests, it missed measured formation enthalpies by 0.03 eV per atom and volumes by 2% on average. Its competing phases and elements may have used any of our builds. Put on one zero, their energies agreed within 0.13 meV per atom in nine of ten, but about one magnetic run in fifty ended in another state."}, "notes": ["The values with spin–orbit coupling rest on a further run, with no atom moved and the spins started along c. All the others leave it out.", "The hull is built from a list of measured and predicted phases of these elements, in the same method. Most of those were relaxed by a learned potential and then loosely by DFT, which in a few left the potential's cell as it was.", "The energies of the metals with a U, and of O₂, F₂ and Cl₂, each have a shift that is fitted to measured formation enthalpies.", "A label such as Te1 counts that element's sites, in the structure's order.", "The formation energy is relative to W's fitted energy, trigonal Te and Cl₂'s fitted energy.", "Its gap is called direct or indirect in the zone of the magnetic cell, which is twice as large as the crystal's primitive cell and folds its bands.", "The formation energy isn't corrected for spin–orbit coupling.", "The magnetic orders were compared without spin–orbit coupling, which is strong on W, and can change which is lowest.", "r²SCAN+U+rVV10 can choose the wrong magnetic order, or give one to a crystal that really has none.", "A U can give moments to a compound with one d electron that really has none, as it does the metal SrVO₃, and VO₂, whose ions really pair."], "caution": "Some of these results are doubtful; see the notes after them.", "values": {"formation_energy_eV_per_atom": -0.743, "energy_above_hull_meV_per_atom": 42, "band_gap_eV": 1.02, "gap_is_direct": true, "least_direct_gap_eV": 1.02, "density_g_per_cm3": 4.17, "volume_Å3_per_atom": 28.87, "magnetic_order": "antiferromagnetic", "kind_of_order_is_decided_in_this_method": true, "net_moment_μB_per_formula_unit": 0.0, "band_gap_with_spin_orbit_eV": 1.04, "dimensions_of_bonding": 0, "is_polar": false, "nearest_neighbours_Å": {"W–Cl": 2.28, "Te–Te": 2.7}, "neighbours": {"W": "6 Cl at 2.28 to 2.41 Å [WCl₆ octahedron, angles 86 to 93°]", "Te1": "2 Te at 2.70 and 2.71 Å (91° apart) and 1 Cl at 3.13 Å", "Te2": "2 Te at 2.70 and 2.71 Å (89° apart)", "Cl1, Cl2, Cl3, Cl4 and Cl5": "1 W at 2.28 to 2.40 Å", "Cl6": "1 W at 2.41 Å and 1 Te at 3.13 Å (W–Cl–Te 100°)"}, "lowest_mixture_of_other_formulas": [{"formula": "WCl3", "space_group": "R-3", "share_of_atoms": 0.444, "formation_energy_eV_per_atom": -1.085}, {"formula": "Te3Cl2", "space_group": "P2_1/c", "share_of_atoms": 0.278, "formation_energy_eV_per_atom": -0.377, "structure_is_from": "the Materials Project"}, {"formula": "TeCl4", "space_group": "C2/c", "share_of_atoms": 0.278, "formation_energy_eV_per_atom": -0.713, "structure_is_from": "the Materials Project"}], "energy_above_that_mixture_meV_per_atom": 42}, "measured": ["Measured on Te2WCl6 (P-1): volume 28.14 Å³/atom (diffraction)."], "structure": {"cell": {"a": 6.598, "b": 12.605, "c": 12.513, "beta": 93.05}, "sites": [["W", "4e", 0.1306, 0.1327, 0.331], ["Te", "4e", 0.3394, 0.0491, 0.8799], ["Te", "4e", 0.355, 0.6325, 0.4954], ["Cl", "4e", 0.0467, 0.7154, 0.7238], ["Cl", "4e", 0.0895, 0.0743, 0.1489], ["Cl", "4e", 0.1688, 0.5483, 0.1327], ["Cl", "4e", 0.1675, 0.1935, 0.5056], ["Cl", "4e", 0.323, 0.5147, 0.8678], ["Cl", "4e", 0.4334, 0.2268, 0.2868]], "relaxed_in": "r²SCAN+U+rVV10 (U = 3 eV on W)", "before_relaxation": {"source": "a calculated one from the Materials Project", "space_group": "P2_1/c", "cell": {"a": 6.979, "b": 13.315, "c": 13.034, "beta": 95.48}, "sites": [["W", "4e", 0.1428, 0.1344, 0.3308], ["Te", "4e", 0.339, 0.0463, 0.8788], ["Te", "4e", 0.3566, 0.6256, 0.4969], ["Cl", "4e", 0.0324, 0.7209, 0.717], ["Cl", "4e", 0.0881, 0.0797, 0.1567], ["Cl", "4e", 0.1359, 0.5533, 0.1335], ["Cl", "4e", 0.1954, 0.1896, 0.4986], ["Cl", "4e", 0.3277, 0.5065, 0.8661], ["Cl", "4e", 0.4219, 0.2242, 0.2908]]}}, "notes_on_the_results": {"notes": ["DFT reaches this structure both by itself and after a learned potential has taken the relaxation's first steps. No distortion of lower symmetry was looked for, except any that an order of spins or orbitals brings, so the crystal may be unstable against one.", "The strongest bonds, judged by their lengths, form separate WCl₆ and Te₄ groups, and the shortest contact between those is Te–Cl at 3.13 Å.", "Another structure of this formula, a measured one (COD 7222945) in space group P-1, lies 1 meV per atom below the crystal, which counts as a tie, and its volume is about 4% smaller.", "The relaxed crystal is itself among the listed phases, one from the Materials Project, and the Materials Project or the COD lists a sample in its space group.", "Occupations of the d shells' natural orbitals, out of 1 for each spin, with U = 3 eV on W: W, majority 0.97, 0.46, 0.43, 0.33 × 2 and minority 0.43, 0.42, 0.27 × 2, 0.21.", "The electrons with a U may settle in several states, and this is the lowest that a search found in this cell.", "The gap in r²SCAN+U+rVV10 may be too narrow, but a U on Mo or W can also open a gap in a crystal that is really a metal."]}, "run_times": {"relaxation_and_ground_state": ["The learned potential PET-MAD, first guess at the structure, which DFT may not use (36 atoms): 19 s on 4 vCPUs (AMD EPYC).", "r²SCAN+U+rVV10 single point, 25 runs: from 26 s (72 atoms, 4 k-points, spin-polarised, light settings) to 2.4 min (36 atoms, 48 k-points, spin-polarised) on 16 vCPUs (Intel Xeon), summing to 28 min.", "r²SCAN+U+rVV10 search for the lowest filling of the orbitals, 3 runs (spin-polarised, light settings): from 1.7 min (72 atoms, 2 k-points) to 22 min (36 atoms, 4 k-points) on 16 vCPUs (Intel Xeon), summing to 44 min.", "r²SCAN+U+rVV10 relaxation, 6 runs (spin-polarised): from 53 s (36 atoms, 12 k-points, 2 steps) to 5.2 min (36 atoms, 20 k-points, 12 steps) on 16 vCPUs (Intel Xeon), summing to 19 min.", "r²SCAN+U+rVV10 single point with band energies, 3 runs (72 atoms, spin-polarised): from 86 s (4 k-points, bands at 13 k-points) to 5.0 min (3×3×3 k-mesh, bands at 48 k-points) on 16 vCPUs (Intel Xeon), summing to 9.6 min.", "r²SCAN+U+rVV10+SOC single point with band energies (72 atoms, 4 k-points, bands at 13 k-points): 8.6 min on 16 vCPUs (Intel Xeon).", "Together these used 29 vCPU-hours."]}}